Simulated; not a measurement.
{"material": "amorphous Hf₀.₉Ti₀.₁O₂ on SiGe", "family": "amorphous insulators on silicon, germanium and other cubic channels", "design": {"channel": "SiGe", "host": "Hf", "guest": "Ti", "share": 0.1, "nitrogen": 0}, "what": "one cell of amorphous Hf₀.₉Ti₀.₁O₂", "formula": "Hf30Ti3O66", "method": "Quenched from the melt with the learned potential PET-MAD, which also gave the vibrations, and relaxed with its cell in r²SCAN (our DFT code). The gap with vibrations is from one snapshot, so its difference from the gap at rest is noisy. A gap is at Γ. It passes over one filled level for every 20 anions, and up to as many empty ones that are spread over fewer than ten atoms. The optical permittivity is from r²SCAN in VASP.", "check_against_measurements": {"summary": "This method failed its check, against internal photoemission from one group on 12 channels and photoemission from seven groups on silicon. Between channels, a change in the insulator's conduction edge over the channel's valence edge was 0.68 eV off (root mean square), where 0.5 was allowed and predicting no change gives 0.70. A change of insulator was 0.69 eV off for electrons, against 0.64, and 0.87 for holes, against 0.92. Without silica, both were about twice as far off as predicting no change. Against internal photoemission, the conduction edges of insulators other than silica lay 0.5 eV too low on silicon, on average, and 0.5 eV too high on germanium. Barriers for holes were 0.7 eV too high on average, and Al₂O₃'s and HfO₂'s on silicon 0.9 to 2.3 eV too high. Nine of the alloy channels weren't compared, SiGe among them. The channel's gap, which the barrier for electrons subtracts, is unchecked, as are the density, the permittivity and the bonds.", "properties": {}}, "caveats": ["By our own rule, a cell is partly crystallised if its cations' strongest Bragg peak is over half a perfect crystal's. Glassy ones have 0.15 to 0.4 of it, and some lie between.", "The hybrid's gaps of these glasses can miss those of real films by about 2 eV either way. Silica's is 9.9 eV against a measured 8.9 (Afanas'ev and Stesmans, 2000)."], "quench_ps": 14.1, "partly_crystallised": false, "density_g_cm3": 8.08, "optical_permittivity_zz": 4.014, "gap_ev": {"r2scan": 3.941, "hse06": 5.222, "dielectric_dependent_pbe0": 5.989, "dielectric_dependent_pbe0_with_vibrations": 6.001}, "cations": {"Hf": {"anions_around": 6.233, "median_bond_angstrom": 2.099}, "Ti": {"anions_around": 5.333, "median_bond_angstrom": 1.941}}, "largest_force_left_ev_angstrom": 0.05, "structure_from_learned_potential": {"lattice_angstrom": [[11.055, 0.0, 0.0], [0.0, 11.055, 0.0], [0.0, 0.0, 11.055]], "sites_fractional": [["O", 0.2336, 0.9521, 0.8156], ["O", 0.0967, 0.5499, 0.0156], ["O", 0.977, 0.9117, 0.9399], ["Hf", 0.7093, 0.6308, 0.3741], ["Hf", 0.5346, 0.7268, 0.6438], ["O", 0.8902, 0.6875, 0.0293], ["Hf", 0.6739, 0.1597, 0.6064], ["Hf", 0.5711, 0.2455, 0.2419], ["O", 0.2774, 0.4018, 0.9444], ["O", 0.507, 0.0865, 0.6023], ["Hf", 0.368, 0.8673, 0.1512], ["O", 0.7702, 0.4719, 0.4828], ["O", 0.0076, 0.3334, 0.8357], ["Hf", 0.1065, 0.3545, 0.0039], ["O", 0.7632, 0.2228, 0.956], ["O", 0.0764, 0.896, 0.163], ["O", 0.832, 0.5448, 0.2567], ["Ti", 0.143, 0.5756, 0.3173], ["O", 0.4215, 0.2411, 0.8094], ["O", 0.0658, 0.042, 0.6236], ["Hf", 0.312, 0.7417, 0.4534], ["Hf", 0.8592, 0.0618, 0.9619], ["O", 0.05, 0.2808, 0.5353], ["O", 0.2205, 0.1907, 0.7358], ["O", 0.2075, 0.8399, 0.5961], ["O", 0.949, 0.2169, 0.324], ["O", 0.2981, 0.3054, 0.4608], ["O", 0.2955, 0.0764, 0.5297], ["Hf", 0.5806, 0.2096, 0.9115], ["O", 0.8289, 0.9129, 0.2417], ["Hf", 0.8326, 0.3724, 0.872], ["O", 0.4958, 0.9469, 0.2613], ["Hf", 0.0476, 0.2111, 0.6966], ["O", 0.6887, 0.0888, 0.2381], ["Hf", 0.2792, 0.767, 0.7581], ["Hf", 0.2834, 0.5767, 0.0189], ["Hf", 0.3679, 0.2158, 0.6213], ["O", 0.9822, 0.961, 0.408], ["O", 0.4616, 0.3958, 0.305], ["Hf", 0.8469, 0.3673, 0.3548], ["O", 0.9356, 0.8253, 0.6733], ["O", 0.5268, 0.5824, 0.4116], ["Hf", 0.4426, 0.0049, 0.4354], ["Hf", 0.1527, 0.9774, 0.478], ["Hf", 0.4248, 0.4439, 0.4895], ["Hf", 0.0614, 0.7691, 0.0184], ["O", 0.4523, 0.82, 0.786], ["O", 0.9446, 0.0891, 0.8017], ["O", 0.1606, 0.104, 0.3274], ["O", 0.7987, 0.5182, 0.7774], ["O", 0.3731, 0.7197, 0.2714], ["O", 0.2519, 0.5199, 0.1996], ["O", 0.2508, 0.7559, 0.0468], ["O", 0.3562, 0.6699, 0.618], ["O", 0.0399, 0.6621, 0.202], ["O", 0.6643, 0.0806, 0.7893], ["Hf", 0.8328, 0.0769, 0.3513], ["Hf", 0.1217, 0.0897, 0.1458], ["O", 0.4917, 0.1624, 0.3769], ["O", 0.7511, 0.0031, 0.5159], ["Hf", 0.5869, 0.9224, 0.8683], ["O", 0.7596, 0.2214, 0.4522], ["O", 0.6918, 0.6771, 0.5609], ["O", 0.1351, 0.2843, 0.1736], ["O", 0.4527, 0.5577, 0.0934], ["O", 0.4698, 0.0493, 0.9141], ["O", 0.2818, 0.0166, 0.078], ["O", 0.6693, 0.8403, 0.719], ["O", 0.5548, 0.3215, 0.5792], ["O", 0.1149, 0.7535, 0.8385], ["O", 0.3425, 0.4049, 0.6559], ["O", 0.2918, 0.9102, 0.3684], ["O", 0.5977, 0.3857, 0.8573], ["O", 0.8501, 0.7455, 0.4208], ["O", 0.6539, 0.7427, 0.25], ["O", 0.7176, 0.3444, 0.2419], ["O", 0.5363, 0.5431, 0.6856], ["Hf", 0.9719, 0.8162, 0.2983], ["Hf", 0.0449, 0.9244, 0.7683], ["O", 0.043, 0.4492, 0.3468], ["O", 0.1274, 0.7296, 0.3956], ["O", 0.1483, 0.1739, 0.9721], ["O", 0.774, 0.2927, 0.7007], ["Hf", 0.6953, 0.4577, 0.6476], ["O", 0.7191, 0.9494, 0.9987], ["Hf", 0.4227, 0.4392, 0.81], ["Hf", 0.2954, 0.0998, 0.8939], ["Ti", 0.4195, 0.5534, 0.2494], ["Hf", 0.6529, 0.9057, 0.1749], ["O", 0.4802, 0.833, 0.5044], ["O", 0.9478, 0.1048, 0.1046], ["O", 0.9158, 0.41, 0.0377], ["O", 0.3432, 0.607, 0.8479], ["Hf", 0.1346, 0.2788, 0.3729], ["O", 0.5162, 0.2286, 0.0751], ["O", 0.5143, 0.8513, 0.0462], ["Ti", 0.9254, 0.5606, 0.1153], ["Hf", 0.7945, 0.8341, 0.5782], ["O", 0.2857, 0.5538, 0.419]]}, "structure_after_r2scan": {"lattice_angstrom": [[10.98, 0.188, 0.105], [0.188, 11.323, 0.166], [0.105, 0.166, 10.841]], "sites_fractional": [["O", 0.2268, 0.9536, 0.8216], ["O", 0.101, 0.5459, 0.0245], ["O", 0.9751, 0.914, 0.9502], ["Hf", 0.7159, 0.6318, 0.3782], ["Hf", 0.5332, 0.7224, 0.6472], ["O", 0.8957, 0.6892, 0.0269], ["Hf", 0.6754, 0.152, 0.5995], ["Hf", 0.5712, 0.2463, 0.2368], ["O", 0.2807, 0.4039, 0.9468], ["O", 0.5077, 0.0841, 0.5977], ["Hf", 0.3677, 0.8653, 0.1516], ["O", 0.7628, 0.465, 0.4811], ["O", 0.0067, 0.3331, 0.8375], ["Hf", 0.1082, 0.3574, 0.0015], ["O", 0.7592, 0.2168, 0.9598], ["O", 0.0888, 0.8965, 0.1651], ["O", 0.8332, 0.5409, 0.2558], ["Ti", 0.1476, 0.5789, 0.3239], ["O", 0.4152, 0.239, 0.8081], ["O", 0.0541, 0.05, 0.6241], ["Hf", 0.3075, 0.7463, 0.4573], ["Hf", 0.858, 0.0593, 0.9788], ["O", 0.0488, 0.2863, 0.5345], ["O", 0.2136, 0.189, 0.734], ["O", 0.2018, 0.8491, 0.6024], ["O", 0.9541, 0.2251, 0.3234], ["O", 0.3016, 0.3103, 0.4577], ["O", 0.2946, 0.0785, 0.5319], ["Hf", 0.5766, 0.2018, 0.9056], ["O", 0.8311, 0.9102, 0.2385], ["Hf", 0.8303, 0.3658, 0.8814], ["O", 0.4938, 0.9434, 0.2595], ["Hf", 0.038, 0.2135, 0.6975], ["O", 0.6879, 0.0881, 0.2239], ["Hf", 0.278, 0.7709, 0.7672], ["Hf", 0.2887, 0.5742, 0.0218], ["Hf", 0.3658, 0.2159, 0.6164], ["O", 0.9869, 0.9687, 0.3997], ["O", 0.4696, 0.3996, 0.306], ["Hf", 0.8402, 0.3653, 0.3465], ["O", 0.9289, 0.8391, 0.6758], ["O", 0.5325, 0.5812, 0.4062], ["Hf", 0.4418, 0.0036, 0.4351], ["Hf", 0.1519, 0.9882, 0.4813], ["Hf", 0.4296, 0.4462, 0.4928], ["Hf", 0.0649, 0.7734, 0.0245], ["O", 0.4508, 0.8184, 0.7919], ["O", 0.9463, 0.0924, 0.8174], ["O", 0.1686, 0.1132, 0.3305], ["O", 0.7897, 0.505, 0.7787], ["O", 0.3712, 0.7209, 0.2726], ["O", 0.2608, 0.5237, 0.207], ["O", 0.2579, 0.7529, 0.0377], ["O", 0.3528, 0.6778, 0.6246], ["O", 0.0413, 0.668, 0.2048], ["O", 0.6641, 0.0772, 0.784], ["Hf", 0.8392, 0.0827, 0.329], ["Hf", 0.1247, 0.0928, 0.1521], ["O", 0.4858, 0.1566, 0.3667], ["O", 0.7494, 0.0009, 0.5062], ["Hf", 0.5855, 0.9193, 0.8668], ["O", 0.7526, 0.2167, 0.4364], ["O", 0.6919, 0.6802, 0.5609], ["O", 0.1374, 0.2885, 0.172], ["O", 0.461, 0.5607, 0.0914], ["O", 0.4675, 0.0474, 0.9106], ["O", 0.2827, 0.0166, 0.0796], ["O", 0.6658, 0.8352, 0.7185], ["O", 0.5529, 0.312, 0.5788], ["O", 0.1091, 0.7571, 0.841], ["O", 0.3342, 0.4026, 0.6547], ["O", 0.2892, 0.9123, 0.3694], ["O", 0.595, 0.3742, 0.8432], ["O", 0.8563, 0.7437, 0.4223], ["O", 0.6592, 0.7438, 0.2513], ["O", 0.72, 0.3403, 0.2259], ["O", 0.5283, 0.5324, 0.6666], ["Hf", 0.9789, 0.8206, 0.3041], ["Hf", 0.0396, 0.9294, 0.7705], ["O", 0.0506, 0.4554, 0.3468], ["O", 0.1269, 0.7286, 0.403], ["O", 0.1444, 0.1758, 0.9771], ["O", 0.7834, 0.2803, 0.6956], ["Hf", 0.6919, 0.4387, 0.6512], ["O", 0.718, 0.9496, 0.9959], ["Hf", 0.4165, 0.4339, 0.8055], ["Hf", 0.2903, 0.0974, 0.8923], ["Ti", 0.4296, 0.5577, 0.2516], ["Hf", 0.6541, 0.9043, 0.1749], ["O", 0.4796, 0.832, 0.5075], ["O", 0.9419, 0.0977, 0.1307], ["O", 0.9162, 0.4148, 0.0384], ["O", 0.3475, 0.6033, 0.8467], ["Hf", 0.1383, 0.2863, 0.3714], ["O", 0.5099, 0.2297, 0.0712], ["O", 0.5172, 0.849, 0.0455], ["Ti", 0.9333, 0.5636, 0.1143], ["Hf", 0.791, 0.8352, 0.5755], ["O", 0.2911, 0.5603, 0.428]]}, "run_times": ["r²SCAN and HSE06 on the channel's crystal in our DFT code (8 atoms): 40 s on 16 vCPUs (AMD EPYC).", "melt, quench and vibrations of the glass with PET-MAD, 6 runs (99 atoms): 1,401 to 1,451 s each on 4 vCPUs (AMD EPYC).", "r²SCAN relaxation of the glass in our DFT code, 6 runs (99 atoms): 182 to 562 s each on 16 vCPUs (AMD EPYC).", "levels of the glass in our DFT code, once with HSE06 and twice with dielectric-dependent PBE0, 6 runs (99 atoms): 435 to 839 s each on 16 vCPUs (AMD EPYC, Intel Xeon).", "melt and quench of the insulator on the channel with PET-MAD, 10 runs (221 atoms): 618 to 2,094 s each on 16 vCPUs (AMD EPYC, Intel Xeon).", "r²SCAN relaxation of the stack in our DFT code, 10 runs (221 atoms): 302 to 654 s each on 16 vCPUs (Intel Xeon)."]}